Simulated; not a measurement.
{"formula": "SrLaPd", "space_group": "C2/m", "property": "orbital make-up of the electronic states", "method": {"name": "r²SCAN, with Löwdin's projections of the states", "program": "our DFT code", "known_error": "In our tests on 61 crystals, our DFT code and VASP agreed within 0.05 eV on a centre and 1 point on a share nine times in ten, but another choice of orbitals often changes a share by 10 to 60% of itself, and typically moves a centre by 0.1 eV, or by 0.3 for an early metal's d and 0.7 for a metal's p."}, "notes": ["Our DFT code projects the states on free atoms' orbitals, made orthogonal by Löwdin's method, and our own script averages over energy, so counts and shares are approximate.", "A shell's centre is the mean energy of the middle 80% of its filled states, over all its element's atoms, and its marks are the means around their 10% and 90% points. Its count includes its share of the bonds, so a formally empty shell has one too.", "Energies are from the Fermi level, and states are counted down to −12 eV, or −17 for La 5d. A shell may have gaps between its marks, so its centre is a mean and needn't be a level. Weight in a distant band can pull a mark far out, and the centre too.", "Densities of states are of both spins, and are converged to about 5%, except beside narrow peaks and in dips. Those at the Fermi level are averaged over about 0.1 eV, so beside a steep edge they take in its tail.", "The rest of the states lies in shells that aren't named, such as most elements' outer s, or in no orbital, as between the atoms. Most metals' empty p shells aren't projected on, so their neighbours' counts and shares take in part of that weight.", "The empty d shell of Sr is projected on for the shares, and not for the counts.", "The d shells of Sr and La are wide enough to take in part of the neighbours' states, so their weight in the filled states and at the Fermi level can be too high.", "The f shell of La is empty in the free atom, so its count is mixed in from other states, and its weight in the filled states and at the Fermi level depends much on the projection."], "caution": "The crystal's structure or ground state is in some doubt; see the notes after the results.", "structure": {"cell": {"a": 13.823, "b": 3.965, "c": 9.226, "beta": 126.47}, "sites": [["Sr", "4i", 0.1684, 0, 0.0786], ["La", "4i", 0.412, 0, 0.5875], ["Pd", "4i", 0.1099, 0, 0.6821]], "relaxed_in": "r²SCAN", "starting_structure": "a calculated one from the Alexandria database"}, "values": {"filled_shells": {"La 5d": {"electrons_per_atom": 2.2, "centre_eV": -1.55, "lower_mark_eV": -3.7, "upper_mark_eV": -0.2}, "La 4f": {"electrons_per_atom": 0.1, "centre_eV": -2.12, "lower_mark_eV": -3.8, "upper_mark_eV": -0.2}, "Pd 4d": {"electrons_per_atom": 9.4, "centre_eV": -3.22, "lower_mark_eV": -3.8, "upper_mark_eV": -2.6}}, "states_at_the_fermi_level_per_eV_per_atom": 0.74, "mean_states_per_eV_per_atom_in_ranges_from_the_fermi_level": {"−1.5 to 0 eV": 0.64, "−0.3 to 0 eV": 0.73, "0 to 0.3 eV": 0.87, "0 to 1.5 eV": 1.24}, "shares_at_the_fermi_level_percent": {"La 5d": 45, "Sr 4d": 25, "Pd 4d": 5, "La 4f": 4, "the rest": 21}, "states_at_the_fermi_level_per_eV_per_atom_of_its_element": {"Sr 4d": 0.55, "La 5d": 1.01, "La 4f": 0.088, "Pd 4d": 0.11}}, "ground_state": {"method": "r²SCAN", "program": "our DFT code", "energy_above_hull_meV_per_atom": null, "magnetic_order": "antiferromagnetic"}, "notes_on_the_results": {"notes": ["Within 1.5 eV of the Fermi level the density of states, per eV and atom and averaged over about 0.1 eV, is highest (2.39) at the upper end of that range. Within 1.5 eV of the Fermi level it is lowest (0.48) at −0.90 eV.", "The remaining notes are on the crystal's structure and ground state.", "Only some starts reach its moments, and DFT often gives such a metal moments that the real one lacks, so this one's may not be real.", "Against the structure on which the magnetic orders were first compared, the lowest one's relaxation strains the crystal by up to 2.5% and shifts atoms by up to 0.07 Å."]}, "run_times": {"this_property": ["Our DFT code, r²SCAN single point with density of states, 2 runs (12 atoms, 225 k-points, 24×24×24 k-mesh for the density of states, spin-polarised): 20 min each on 16 vCPUs (Intel Xeon).", "Of these, the runs added for the analysis of the shells (methods run: r²SCAN) used 5.2 vCPU-hours.", "Of these, the runs added for the analysis of the Fermi level (methods run: r²SCAN) used 5.4 vCPU-hours.", "A calculation may also rest on runs that weren't added for it."]}}